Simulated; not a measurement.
{"formula": "PdCrTaO6", "space_group": "P4_2nm", "property": "band gap and magnetic moments under pressure", "method": {"name": "r²SCAN+U (U = 1 eV on Cr), from cells of slightly less and more volume with the shape and atoms relaxed, at 0 K", "program": "dft", "known_error": "In our tests of r²SCAN on nine mostly stiff crystals without moments, the gap's dE/d ln V was on average 1.0 eV from the measured one and its dE/dP 7 meV per GPa, though a soft crystal's error per GPa can be many times that, and those tests say nothing of a magnet's slopes."}, "notes": ["The slopes leave out spin–orbit coupling, which can change them.", "The remaining notes are on the crystal's structure and ground state.", "In our tests on oxides, the gap in r²SCAN with a U missed measured ones by 0.5 eV on average, and was about as often too wide as too narrow.", "r²SCAN+U can choose the wrong magnetic order, or give one to a crystal that really has none."], "caution": "Some of these results are doubtful; see the notes after them.", "structure": {"cell": {"a": 4.612, "c": 9.13}, "sites": [["Pd", "2a", 0, 0, 0], ["Cr", "2a", 0, 0, 0.3339], ["Ta", "2a", 0, 0, 0.6654], ["O", "4c", 0.1934, 0.1934, 0.1695], ["O", "4c", 0.1955, 0.1955, 0.5022], ["O", "4c", 0.1974, 0.1974, 0.8293]], "relaxed_in": "r²SCAN+U (U = 1 eV on Cr)", "starting_structure": "a calculated one from the Alexandria database"}, "values": {"gap_slope_with_pressure_meV_per_GPa": 4.1, "gap_slope_with_log_volume_eV": -0.95, "least_direct_gap_slope_with_log_volume_eV": -0.93, "log_moment_slope_with_log_volume": 0.27, "hydrostatic_bulk_modulus_GPa": 233}, "ground_state": {"method": "r²SCAN+U", "program": "dft", "energy_above_hull_meV_per_atom": 15, "band_gap_eV": 0.7, "band_gap_with_spin_orbit_eV": 0.7, "magnetic_order": "antiferromagnetic"}, "notes_on_the_results": {"notes": ["With 2% less and more volume (steps of 0.02 in ln V), and the shape and atoms relaxed, in the same magnetic order, the pressure changes by +4.89 and −4.43 GPa, which is a bulk modulus of 233 GPa. Each 1% of volume changes a by 0.38% and c by 0.24%.", "The r²SCAN+U gap changes by +18 meV when squeezed and by −20 meV when stretched, so dE/d ln V is −0.95 eV and dE/dP is 4.1 meV per GPa.", "The least direct gap changes by +17 meV when squeezed and by −20 meV when stretched, so its dE/d ln V is −0.93 eV and its dE/dP is 4.0 meV per GPa.", "The integral of the spin density's size, which is 0.35 μB per atom, changes by −0.53% when squeezed and by +0.54% when stretched, so d ln m/d ln V is 0.27.", "A slope of under 1 eV in the volume is within the method's error, so even its sign is unsure."]}, "run_times": {"this_property": ["r²SCAN+U relaxation in a fixed cell, 7 runs (36 atoms, 108 k-points, spin-polarised): from 41 s (2 steps) to 3.5 min (4 steps) on 16 vCPUs, summing to 14 min.", "r²SCAN+U single point with band energies, 3 runs (36 atoms, 108 k-points, bands at 48 k-points, spin-polarised): 39 s to 1.9 min each on 16 vCPUs, summing to 4.2 min.", "Together these used 4.8 vCPU-hours."]}}